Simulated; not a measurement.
{"formula": "Sr2ZnSbP", "space_group": "Cmc2_1", "property": "Seebeck coefficient against doping and temperature", "of": {"carriers": "electrons"}, "method": {"name": "Boltzmann equation at a constant relaxation time, on r²SCAN's bands with spin–orbit coupling and without rVV10", "program": "The DFT code and BoltzTraP2 26.3.1", "known_error": "In our tests on 18 doped crystals with gaps under 1 eV in r²SCAN, it missed 76 measured coefficients by 24 μV/K in the median, and nine in ten by under 100. Our checks add no k-points between the lines that a note describes, so a value can occasionally be off by several times what they show, above all where many bands cross near an edge, as in a supercell."}, "notes": ["The undoped values hang on the gap, and the coefficient above all on the assumption that electrons and holes have the same relaxation time. At 300 K they hold only for a perfect crystal, since a real one's defects can outnumber so few carriers.", "Each mass is that of one parabolic band with as many electrons and the same conductivity or Seebeck coefficient. Those are of the electrons alone, and count the undoped crystal's own among them.", "While one sign of carrier conducts, the coefficient depends on how the relaxation time changes with energy, and not on its length. The second set of values has scattering in proportion to the density of states, which in doped crystals missed measurements by more, nearly always falling short, and sometimes had the wrong sign.", "The highest power factor is sought among the dopings of 10¹⁷ to 10²¹ per cm³ that give the coefficient the carriers' own sign, and leave the Fermi level within 0.5 eV of the gap.", "Doping only moves the Fermi level in the static crystal's bands, which is crude at 10²¹ per cm³. Phonon drag and polarons are left out, and whether the crystal can be so doped or so heated isn't calculated."], "caution": "Some of these results are doubtful; see the notes after them.", "structure": {"cell": {"a": 4.351, "b": 18.385, "c": 7.192}, "sites": [["Sr", "4a", 0, 0.0115, 0], ["Sr", "4a", 0, 0.1925, 0.2413], ["Zn", "4a", 0, 0.3741, 0.0696], ["Sb", "4a", 0, 0.1657, 0.7455], ["P", "4a", 0, 0.4282, 0.7765]], "relaxed_in": "r²SCAN+rVV10", "starting_structure": "a calculated one, made by putting other elements into a structure from the Materials Project or the Crystallography Open Database and relaxing it with the learned potential PET-OMat"}, "values": {"net_doping_per_cm3": [1e+18, 1e+19, 1e+20, 1e+21], "seebeck_coefficient_microvolt_per_K": {"300 K": [-497, -301, -114, -16], "600 K": [-34, -341, -171, -35], "900 K": [73, -124, -202, -56]}, "seebeck_coefficient_with_scattering_by_density_of_states_microvolt_per_K": {"300 K": [-464, -275, -107, -4], "600 K": [242, -253, -160, -9], "900 K": [191, 83, -176, -18]}, "seebeck_coefficient_by_axis_microvolt_per_K": {"a": {"300 K": [-501, -305, -116, -17], "600 K": [82, -328, -173, -39], "900 K": [152, -38, -201, -63]}, "b": {"300 K": [-436, -241, -64, -32], "600 K": [305, -204, -121, -86], "900 K": [290, 221, -138, -154]}, "c": {"300 K": [-500, -303, -116, -15], "600 K": [-326, -360, -172, -30], "900 K": [-190, -296, -206, -46]}}, "conductivity_over_relaxation_time_1e18_per_ohm_m_s": {"300 K": [0.045, 0.45, 4.3, 32], "600 K": [0.14, 0.44, 4.2, 32], "900 K": [0.76, 0.78, 4.0, 32]}, "conductivity_over_relaxation_time_by_axis_1e18_per_ohm_m_s": {"a": {"300 K": [0.059, 0.59, 5.8, 44], "600 K": [0.25, 0.6, 5.6, 45], "900 K": [1.4, 1.3, 5.5, 45]}, "b": {"300 K": [0.0068, 0.063, 0.37, 1.4], "600 K": [0.037, 0.044, 0.29, 1.6], "900 K": [0.23, 0.15, 0.26, 2.0]}, "c": {"300 K": [0.07, 0.7, 6.8, 51], "600 K": [0.14, 0.68, 6.6, 51], "900 K": [0.62, 0.93, 6.3, 49]}}, "undoped_seebeck_coefficient_microvolt_per_K": {"300 K": 269, "600 K": 138, "900 K": 95}, "undoped_seebeck_coefficient_with_scattering_by_density_of_states_microvolt_per_K": {"300 K": 580, "600 K": 297, "900 K": 197}, "undoped_seebeck_coefficient_by_axis_microvolt_per_K": {"a": {"300 K": 414, "600 K": 227, "900 K": 169}, "b": {"300 K": 539, "600 K": 359, "900 K": 292}, "c": {"300 K": -239, "600 K": -187, "900 K": -169}}, "undoped_conductivity_over_relaxation_time_1e18_per_ohm_m_s": {"300 K": 0.002, "600 K": 0.15, "900 K": 0.78}, "undoped_conductivity_over_relaxation_time_by_axis_1e18_per_ohm_m_s": {"a": {"300 K": 0.0038, "600 K": 0.29, "900 K": 1.5}, "b": {"300 K": 0.00071, "600 K": 0.052, "900 K": 0.25}, "c": {"300 K": 0.0015, "600 K": 0.12, "900 K": 0.6}}, "undoped_carriers_of_each_sign_per_cm3": {"300 K": 1.2e+16, "600 K": 1.1e+18, "900 K": 6.1e+18}, "fermi_level_above_the_conduction_band_bottom_eV": {"300 K": [-0.09, -0.02, 0.06, 0.46], "600 K": [-0.19, -0.1, 0.04, 0.45], "900 K": [-0.23, -0.17, 0.01, 0.44]}, "conductivity_mass_in_electron_masses": {"300 K": [0.62, 0.62, 0.65, 0.87], "600 K": [0.66, 0.66, 0.68, 0.87], "900 K": [0.69, 0.69, 0.7, 0.88]}, "seebeck_mass_in_electron_masses": {"300 K": [1.0, 1.0, 0.92, 0.52], "600 K": [0.87, 0.86, 0.8, 0.59], "900 K": [0.77, 0.77, 0.74, 0.64]}, "highest_power_factor_over_relaxation_time_1e10_W_per_m_K2_s": {"300 K": 6.3, "600 K": 12, "900 K": 18}, "doping_at_that_power_factor_per_cm3": {"300 K": 5e+19, "600 K": 1e+20, "900 K": 2e+20}, "seebeck_coefficient_at_that_power_factor_microvolt_per_K": {"300 K": -162, "600 K": -168, "900 K": -162}, "gap_of_these_bands_eV": 0.35}, "ground_state": {"method": "r²SCAN+rVV10", "program": "dft", "energy_above_hull_meV_per_atom": 0, "magnetic_order": "none"}, "notes_on_the_results": {"notes": ["The undoped crystal's own electrons and holes change the coefficient by 10 μV/K or more up to 10¹⁹ per cm³ at 600 K and up to 10¹⁹ at 900 K, and the second set's often at heavier doping and lower temperature too. Those values, of which some even have their sign reversed, hang on the gap, and on giving electrons and holes the same relaxation time. r²SCAN usually makes a gap too narrow. HSE06 gives these bands a gap of 0.62 eV.", "The bands have a gap of 0.35 eV, against a gap of 0.38 eV without spin–orbit coupling.", "Within 0.3 eV of their bottom, the conduction bands have minima at a point near k = (0.49, 0.01, 0) (2 valleys). Here k is in the reciprocal axes of the conventional cell. Valleys with a barrier of under 15 meV between them count as one. Where two bands cross, the interpolation can make the crossing look like a valley.", "The sums count the calculated bands' states within 1.2 eV of the band edges, with BoltzTraP2's limit on the Fermi function's argument (fd._FD_XMAX) set to 60. For the second set, our script finds the mean squared velocity at each energy in bins of 0.005 meV, on up to eight randomly shifted k-meshes.", "BoltzTraP2 interpolated the bands from 399 k-points that symmetry leaves distinct, and misses further points near the edges by about 2 meV. The crystal's lattice planes lie up to 9.2 Å apart, so each k-point near a band edge was put on a line of 16 across the zone, at right angles to those planes. As a check, the sums were repeated with lines of half as many, and with a Fourier series that is smoother from one line to the next, each time with other random shifts. That changes the given tables of Seebeck coefficients and conductivities by 3% or less, with a coefficient's size taken as at least 86 μV/K and at most 500.", "The values without an axis are for grains of all orientations side by side. It can conduct under 5% as well along b as it does at best, so the coefficient there is of little use, and a few carriers of the other sign can set it.", "The remaining notes are on the crystal's structure and ground state.", "In r²SCAN+rVV10, a gap as narrow as this crystal's is often half the real one, or less."]}, "run_times": {"this_property": ["r²SCAN single point, 2 runs (10 atoms): 10 s (36 k-points) and 19 s (160 k-points) on 4 vCPUs (AMD EPYC).", "r²SCAN single point with band energies (10 atoms, 120 k-points, bands at 84 k-points): 14 s on 16 vCPUs (AMD EPYC).", "r²SCAN single point with band energies, 3 runs (10 atoms, 120 k-points): from 16 s (bands at 8 k-points) to 18 s (bands at 11 k-points) on 4 vCPUs (AMD EPYC), summing to 50 s.", "r²SCAN+SOC single point with band energies, 4 runs (10 atoms, 60 k-points): from 16 s (bands at 14 k-points) to 43 s (bands at 90 k-points) on 16 vCPUs (AMD EPYC), summing to 1.9 min.", "r²SCAN+SOC single point with band energies (10 atoms, 60 k-points, bands at 234 k-points): 2.2 min on 16 vCPUs (Intel Xeon).", "BoltzTraP2, band interpolation and Boltzmann transport, 3 runs (10 atoms, 12 bands): from 21 s (399 irreducible k-points) to 36 s (316 irreducible k-points) on 4 vCPUs (AMD EPYC), summing to 93 s.", "BoltzTraP2, band interpolation and search for valleys (10 atoms, 12 bands, 171 irreducible k-points): 7 s on 4 vCPUs (AMD EPYC).", "Together these used 82 vCPU-minutes."]}}